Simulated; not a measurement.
{"formula": "BaCaMg2Pd", "space_group": "P4/mmm", "property": "electric field gradients and quadrupole couplings", "method": {"name": "r²SCAN", "program": "our DFT code", "known_error": "These runs use our DFT code's usual PAW data, as the ground state did."}, "notes": ["The gradients are for atoms at rest. Vzz is the tensor's principal value of largest size. A coupling is the size of eQVzz/h, for the isotope's tabulated quadrupole moment Q (Stone, IAEA, INDC(NDS)-0833, 2021).", "The gradients are those of the magnetic state, whose order, uneven filling of the orbitals or slight distortion can give a site a gradient or an asymmetry that the structure's symmetry forbids. Where it makes a site's atoms differ, the largest is given. An NQR line leaves out the hyperfine field of that order, which would split it.", "The remaining notes are on the crystal's structure and ground state.", "r²SCAN can give a metal moments that are too large, or that the real one lacks, and can choose the wrong order."], "caution": "Some of these results are doubtful; see the notes after them.", "structure": {"cell": {"a": 5.331, "c": 5.414}, "sites": [["Ba", "1a", 0, 0, 0], ["Ca", "1c", 0.5, 0.5, 0], ["Mg", "2e", 0, 0.5, 0.5], ["Pd", "1d", 0.5, 0.5, 0.5]], "relaxed_in": "r²SCAN", "starting_structure": "a calculated one from the Alexandria database"}, "values": {"sites": {"Ba": {"Vzz_1e21_V_per_m2": -2.0, "asymmetry": 0.0, "isotope": "137Ba", "quadrupole_coupling_size_MHz": 11.4, "highest_NQR_line_MHz": 5.7}, "Ca": {"Vzz_1e21_V_per_m2": -4.44, "asymmetry": 0.0, "isotope": "43Ca", "quadrupole_coupling_size_MHz": 4.38, "highest_NQR_line_MHz": 0.939}, "Mg": {"Vzz_1e21_V_per_m2": -3.17, "asymmetry": 0.12, "Vzz_axis": "at right angles to c (towards a neighbouring Pd)", "isotope": "25Mg", "quadrupole_coupling_size_MHz": 15.3, "highest_NQR_line_MHz": 4.56}, "Pd": {"Vzz_1e21_V_per_m2": 12.6, "asymmetry": 0.0, "isotope": "105Pd", "quadrupole_coupling_size_MHz": 201, "highest_NQR_line_MHz": 60.4}}}, "ground_state": {"method": "r²SCAN", "program": "our DFT code", "energy_above_hull_meV_per_atom": 79, "magnetic_order": "ferromagnetic"}, "notes_on_the_results": {"notes": ["Among the atoms of Mg, Vzz lies along 2 different directions.", "The gradient at Pd is what is left of large parts that cancel. In our repeats of gradients over 0.3 × 10²¹ V/m² that passed our other checks, our DFT code's and VASP's sizes differed by over a quarter at 3 of 36 sites of Pd.", "At Ba, Ca and Pd, a coarser mesh of k-points may change the gradient by up to a quarter, or by 0.04 × 10²¹ V/m² where it is small."]}, "run_times": {"this_property": ["Our DFT code, r²SCAN single point with electric field gradients (5 atoms, 2,592 k-points, spin-polarised): 1.8 min on 4 vCPUs (Intel Xeon).", "Our DFT code, r²SCAN single point with electric field gradients on a coarser k-mesh as a check (5 atoms, 1,152 k-points, spin-polarised): 3.8 min on 4 vCPUs (Intel Xeon).", "Together these used 23 vCPU-minutes."]}}